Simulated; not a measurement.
{"what": "the Ti 2p XPS line, atom by atom", "series": ["the Ti 2p line in this stack, by the atom's bonds and depth, with typical atoms of the commonest and the most unlike bondings", "the Ti 2p line of Ti in each bonding at an interface, from that of the Ti3AlC electrode there, by the stack"], "stack": "monoclinic HfO₂(001) between Ti₃AlC(001) electrodes", "model": "The clean cell has 276 atoms and an area of 132 Å², with sides of 11.5 and 11.6 Å. It repeats the electrode and the oxide with no vacuum, so it's a shorted capacitor with two interfaces, whose outer planes of metal are 18.8 Å apart. The electrode is 5 atomic planes of cubic antiperovskite Ti₃AlC(001), ending in its planes of Ti and Al, as a stand-in for TiAlC. It's strained by −1.7% and −3.0% in the plane, to fit the oxide, which has r²SCAN's lattice. The oxide has its exact formula, with no further oxygen for the electrode. From interface 1 to 2, its planes of 10 cations have 10, 20, 20, 20, 20, 20 and 10 O atoms before, between and after them. The learned potential PET-MAD annealed its faces from 2200 K, with springs that kept the electrode whole and the layers from mixing. r²SCAN took the lowest of 2 such stacks, tried 14 local disturbances on it (none of the last round lowered it by over 0.06 eV), and relaxed its atoms and period. It is one model, and a real interface has many structures.", "method": "XPS binding energies by ΔSCF in VASP 6.6.1, with plane waves to 420 eV and PAW potentials, in the meta-GGA r²SCAN, the meta-GGA LAK and the GGA PBEsol, each self-consistent. A binding energy is the total energy with one core electron taken from one atom, less the ground state's, with the atoms held. The valence electrons relax about the hole. The hole is spherical and has no spin, and the other core electrons are frozen, so there are no multiplets, spin–orbit splittings, satellites or widths. The structures were relaxed beforehand in our DFT code's r²SCAN. The runs have the one k-point (¼, ¼, 0), 0.2 eV of Gaussian smearing and no spin. The electron goes to the Fermi level, so the cell stays neutral. The hole's periodic images are removed by this study's own model of a Gaussian charge between grounded plates, with the oxide's calculated optical permittivity. The metal's electrons screen the hole, partly on its own atom, whose gain is counted in the bands within about 1 eV of the Fermi level. Holes are made only in the metal and within about 5.5 Å of it, since in so small a cell a further one and its images can pull the oxide's conduction band down to the Fermi level. The PAW files are Al_GW, C, Hf_sv_GW, O and Ti_sv. Where mixing didn't settle, a run went on by direct minimisation, and any error from FEXCP is that first try's.", "known_errors": "Against measurements, this study's HSE06 values (r²SCAN's at metals) were off on average by 0.32 eV (28.4%) in 55 shifts of atoms at interfaces or defects (with the right sign in 50 of the 51 of 0.3 eV or more), 0.33 eV (12.1%) in 16 shifts between layers (with the right sign in 16 of the 16 of 0.3 eV or more) and 0.42 eV (42% of a typical shift of 1 eV) in 38 lines counted from another element's or from a metal's Fermi level. Our marks are 25% with nine right signs in ten for each of the first two groups, and 0.5 eV for the third. By those, the first misses. Without GeO₂'s values, whose miss led us to change Ge's PAW file, the first group was 0.29 eV (26.6%) off, and the first misses. 49 more measured values have no calculated one. A measured peak's assignment to a bonding is itself often inferred, and some were measured on another shell, as Ga's and Ge's 3d. As a test of the frozen core, HSE06's shifts between gas molecules were set against all-electron ΔSCF in PySCF: Ti 2p was, in one shift, 0.29 eV (7%) too large. The oxide's binding energies include this model's interface dipole, and are probably too high: against 18 measurements, such stacks' barriers for electrons in our DFT code's HSE06 were 0.8 eV off on average (25%) with oxidised interfaces and 1.3 eV (42%) with stoichiometric ones, mostly too low. In r²SCAN, in two stacks on Ru, a 4 × 4 mesh of k-points lowered the metal's line by 0.12 to 0.13 eV, which can be most of a metal atom's shift, and six of the oxide's by up to 0.06 eV (6% of a shift of 1 eV). In four stacks, twice the area moved eight of the oxide's lines by −0.07 to +0.12 eV. It raised most those whose hole draws part of an electron into the oxide, as happens where the barrier is low. ", "notes": ["With spin, our DFT code's r²SCAN gives some of the clean stack's atoms moments of up to 0.7 μB, which these runs lack."], "conventions": "A shift is positive where the binding energy is higher, and counts from a layer's mean line in the clean stack: Ti 2p from that of the electrode. A mean line is that of the layer's regular inner atoms, with their mean initial state and the mean screening of up to three of them. In the oxide they are those 3 to 5.5 Å from the metal, which screens them more than it would a thick film, and so unevenly that this zero is uncertain by a few tenths of an eV. A shift's initial-state part is that of the core's Kohn–Sham level in the ground state, and its final-state part is the rest, which comes from how the hole is screened. Each binding energy is calculated as a difference from the same line in a gas, and put on an absolute scale by the measured Ti 2p₃/₂ at 465.4 eV in TiCl₄ (as given in Kahk, Faraday Discuss., 236, 364, 2022). A shift uses no measured value. Bader charges are our DFT code's, in r²SCAN, without the hole. Atoms keep their numbers in the clean stack. A depth counts from the plane that divides two layers, which an interface's own atoms can lie on either side of.", "mean_lines": [{"line": "Ti 2p", "layer": "electrode", "inner_atoms": 10, "of_which_a_hole_counts_in_the_mean": 1, "shift_eV": "the zero", "Ti 2p₃/₂ binding energy from the Fermi level, eV": {"r²SCAN": 454.18, "LAK": 454.11, "PBEsol": 454.59}, "standard_deviation_of_their_initial_state_shifts_in_PBEsol_eV": 0.14}], "atoms_with_a_hole": [{"atom": "Ti44", "place": "4.1 Å into the electrode from the electrode's outer plane at interface 1", "bonds_angstrom": {"C24": 2.089, "C64": 2.102, "Al51": 2.777, "Al45": 2.803, "Al43": 2.971, "Al49": 2.986}, "bader_charge": 1.23, "Ti 2p shift, eV": {"r²SCAN": 0.05, "LAK": 0.05, "PBEsol": 0.05}, "parts_of_PBEsol's_shift_eV": {"initial_state": 0.05, "final_state": 0.0}, "Ti 2p₃/₂ binding energy from the Fermi level, eV": {"r²SCAN": 454.22, "LAK": 454.16, "PBEsol": 454.63}}, {"atom": "Ti88", "place": "in the electrode's outer plane at interface 1", "bonds_angstrom": {"O97": 1.938, "C70": 2.091, "Al89": 2.753, "Al94": 2.835, "Al85": 3.012, "Al87": 3.05}, "bader_charge": 1.19, "Ti 2p shift, eV": {"r²SCAN": 0.37, "LAK": 0.39, "PBEsol": 0.33}, "parts_of_PBEsol's_shift_eV": {"initial_state": 0.46, "final_state": -0.13}, "Ti 2p₃/₂ binding energy from the Fermi level, eV": {"r²SCAN": 454.54, "LAK": 454.5, "PBEsol": 454.91}}, {"atom": "Ti82", "place": "0.3 Å outside the electrode's outer plane at interface 1", "bonds_angstrom": {"C61": 2.197, "O106": 2.208, "O100": 2.514, "Al83": 2.638, "Al89": 2.926}, "bader_charge": 1.19, "Ti 2p shift, eV": {"r²SCAN": 0.58, "LAK": 0.6, "PBEsol": 0.53}, "parts_of_PBEsol's_shift_eV": {"initial_state": 0.8, "final_state": -0.27}, "Ti 2p₃/₂ binding energy from the Fermi level, eV": {"r²SCAN": 454.75, "LAK": 454.71, "PBEsol": 455.12}}, {"atom": "Ti15", "place": "in the electrode's outer plane at interface 2", "bonds_angstrom": {"C40": 2.101, "O275": 2.537, "Al14": 2.818, "Al13": 2.845, "Al16": 2.909, "Hf264": 3.266}, "bader_charge": 1.05, "Ti 2p shift, eV": {"r²SCAN": 0.22, "LAK": 0.24, "PBEsol": 0.19}, "parts_of_PBEsol's_shift_eV": {"initial_state": 0.41, "final_state": -0.22}, "Ti 2p₃/₂ binding energy from the Fermi level, eV": {"r²SCAN": 454.4, "LAK": 454.36, "PBEsol": 454.78}}], "agreement_of_the_functionals_on_those_shifts": {"margin": 0.1, "all methods": {"on_each_atom's_sign": {"agree": 3, "disagree": 0, "too_close_to_tell": 1}, "on_each_pair's_order": {"agree": 6, "disagree": 0}}, "LAK against r²SCAN": {"on_each_atom's_sign": {"agree": 3, "disagree": 0, "too_close_to_tell": 1}, "on_each_pair's_order": {"agree": 6, "disagree": 0}, "mean_difference": 0.015, "mean_absolute_difference_as_percent_of_the_mean_size": 4.9, "mean_absolute_difference_in_changes_between_atoms_as_percent_of_their_mean_size": 3.4}, "PBEsol against r²SCAN": {"on_each_atom's_sign": {"agree": 3, "disagree": 0, "too_close_to_tell": 1}, "on_each_pair's_order": {"agree": 6, "disagree": 0}, "mean_difference": -0.03, "mean_absolute_difference_as_percent_of_the_mean_size": 9.8, "mean_absolute_difference_in_changes_between_atoms_as_percent_of_their_mean_size": 9.2}}, "PBEsol's initial-state shifts of all the Ti atoms, with no hole": [{"layer": "electrode", "bonded_to": "four Al and two C", "atoms": 40, "mean_eV": -0.13, "range_eV": [-0.3, 0.12]}, {"layer": "electrode", "bonded_to": "four Al, one C and one O", "atoms": 12, "mean_eV": 0.41, "range_eV": [0.25, 0.53]}, {"layer": "electrode", "bonded_to": "three Al, one C, one Hf and one O", "atoms": 1, "mean_eV": 0.41}, {"layer": "electrode", "bonded_to": "three Al, one C and one O", "atoms": 2, "mean_eV": 0.55, "range_eV": [0.52, 0.57]}, {"layer": "electrode", "bonded_to": "two Al, two O and one C", "atoms": 1, "mean_eV": 0.8}], "median minutes for one hole on 32 CPUs, with each functional starting from the last one's orbitals": {"PBEsol": 17.6, "r²SCAN": 16.0, "LAK": 18.9}, "run_times": ["single points of the ground state in VASP, in PBEsol, then r²SCAN, then LAK (276 atoms): 4,278 s on 32 vCPUs (Intel Xeon).", "single points with a core hole in VASP, in PBEsol, then r²SCAN, then LAK, 4 runs (276 atoms): 2,246 to 6,699 s each on 32 vCPUs (AMD EPYC, Intel Xeon)."]}